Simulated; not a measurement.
{"formula": "Ta4C2SbP", "space_group": "P-6m2", "property": "electric field gradients and quadrupole couplings", "method": {"name": "r²SCAN", "program": "dft", "known_error": "In our tests on 74 crystals, 83 quadrupole couplings of various elements lay typically 10% from the measured ones, and within 25% four times in five, though small ones can be far off."}, "notes": ["The gradients are for atoms at rest. Vzz is the tensor's principal value of largest size. A coupling is the size of eQVzz/h, for the isotope's tabulated quadrupole moment Q (Stone, IAEA, INDC(NDS)-0833, 2021). A site's number counts its element's sites in the structure's order.", "Spin–orbit coupling is left out, which can move the gradients at and beside Ta and Sb. In our tests it moved some heavy elements' by next to nothing, and Bi's in Bi₂Se₃ by over half."], "caution": "Some of these results are doubtful; see the notes after them.", "structure": {"cell": {"a": 3.32, "c": 12.224}, "sites": [["Ta", "2g", 0, 0, 0.3603], ["Ta", "2h", "1/3", "2/3", 0.1776], ["C", "2i", "2/3", "1/3", 0.2645], ["Sb", "1a", 0, 0, 0], ["P", "1d", "1/3", "2/3", 0.5]], "relaxed_in": "r²SCAN", "starting_structure": "a calculated one from the Open Quantum Materials Database"}, "values": {"sites": {"Ta1": {"Vzz_1e21_V_per_m2": -4.34, "asymmetry": 0.0, "isotope": "181Ta", "quadrupole_coupling_size_MHz": 333, "highest_NQR_line_MHz": 71.3}, "Ta2": {"Vzz_1e21_V_per_m2": 6.13, "asymmetry": 0.0, "isotope": "181Ta", "quadrupole_coupling_size_MHz": 470, "highest_NQR_line_MHz": 101}, "C": {"Vzz_1e21_V_per_m2": 0.27, "asymmetry": 0.0}, "Sb": {"Vzz_1e21_V_per_m2": -10.9, "asymmetry": 0.0, "Vzz_axis": "along c", "isotope": "121Sb", "quadrupole_coupling_size_MHz": 143, "highest_NQR_line_MHz": 43.0}, "P": {"Vzz_1e21_V_per_m2": -0.56, "asymmetry": 0.0}}}, "ground_state": {"method": "r²SCAN", "program": "dft", "energy_above_hull_meV_per_atom": 105, "magnetic_order": "none"}, "notes_on_the_results": {"notes": ["By Löwdin's projections, Sb's p orbital along the axis of Vzz holds 1.28 electrons, and the two across it 1.13 each on average. These counts move charge from anions to cations, so they compare only between sites with like neighbours, and to about 0.03 electron. In our tests an imbalance of under 0.2 electron followed the gradient poorly.", "At Ta1, Ta2, C and P, a coarser mesh of k-points may change the gradient by up to a quarter, or by 0.04 × 10²¹ V/m² where it is small."]}, "run_times": {"this_property": ["r²SCAN single point with electric field gradients (8 atoms, 4,375 k-points): 14 s on 16 vCPUs (AMD EPYC).", "r²SCAN single point with electric field gradients (8 atoms, 2,166 k-points): 32 s on 4 vCPUs (AMD EPYC).", "r²SCAN single point (8 atoms, 900 k-points): 24 s on 4 vCPUs (AMD EPYC).", "Together these used 7.5 vCPU-minutes."]}}